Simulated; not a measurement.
{"series": "On α-AlF₃(01-12) at its sixfold site, one Al atom takes one C₂H₅ after another", "what_changes": "their number", "about": "These values are gathered from the members' own records, and the series may have further members that aren't given here. A pair of members is compared in the methods that have both. The methods disagree on it if two put it in opposite orders, each by more than any stated margin, and it's otherwise too close to tell if one is within that margin. Signs are counted likewise. A percentage is null where the mean size is within the margin. Agreement between methods doesn't show that they're right.", "quantities": [{"quantity": "the energy to take up the last ligand from its acid, in eV", "methods_and_checks": ["A model of a step in thermal atomic layer etching. Materials and reagents are varied systematically, so this pair needn't be a known or workable etch. Each value is the energy of its equation's right side less the left, so a large positive one is a very unfavourable step. What isn't in square brackets is a gas. Each gas is the one written molecule, though some would condense or form dimers, as those of Al and Ga do strongly. Plane-wave PAW DFT, with no zero-point terms. Learned potentials proposed the structures, r²SCAN+rVV10 converged them, and any other method is a single point on those. RPBE has no dispersion term, so can put a state that dispersion binds, as it does a large adsorbed molecule, far too high. This sort missed our check against the temperatures at which chlorosilanes and TiCl₄ begin to etch fluoride powders, which tests only an order. Over 17 cases, the energy of an atom's whole removal from one flat face in r²SCAN+rVV10 put 28 of 38 like pairs (74%) in the measured order, where the mark was 75% and chance gives 50%. Those cases rest on seven slabs, and no other ligand or sort of surface was tested. With two or more ligands on the atom, one search alone can miss a far lower form. "], "members": [{"member": "1", "note": "[surface] + C₂H₆ → [Al with 1 C₂H₅] + HF.", "r²SCAN+rVV10": 2.07, "HSE06-D3(BJ)": 1.96, "rev-vdW-DF2": 1.98, "RPBE": 2.33, "ωB97M-V": 1.98}, {"member": "2", "note": "[Al with 1 C₂H₅] + C₂H₆ → [Al with 2 C₂H₅] + HF. By a learned potential, the surface with 2 C₂H₅ on its Al atom and 2 F fewer is metastable by about 1.7 eV.", "r²SCAN+rVV10": 3.62, "HSE06-D3(BJ)": 3.34, "rev-vdW-DF2": 3.37, "RPBE": 3.46, "ωB97M-V": 3.5}, {"member": "3", "note": "No reliable value was found."}], "agreement": {"margin": 0.03, "all methods but RPBE": {"on_each_member's_sign": {"agree": 2, "disagree": 0}, "on_each_pair's_order": {"agree": 1, "disagree": 0}}, "all methods": {"on_each_member's_sign": {"agree": 2, "disagree": 0}, "on_each_pair's_order": {"agree": 1, "disagree": 0}}, "HSE06-D3(BJ) against r²SCAN+rVV10": {"on_each_member's_sign": {"agree": 2, "disagree": 0}, "on_each_pair's_order": {"agree": 1, "disagree": 0}, "mean_difference": -0.195, "mean_absolute_difference_as_percent_of_the_mean_size": 6.9, "mean_absolute_difference_in_changes_between_members_as_percent_of_their_mean_size": 11.0}, "rev-vdW-DF2 against r²SCAN+rVV10": {"on_each_member's_sign": {"agree": 2, "disagree": 0}, "on_each_pair's_order": {"agree": 1, "disagree": 0}, "mean_difference": -0.17, "mean_absolute_difference_as_percent_of_the_mean_size": 6.0, "mean_absolute_difference_in_changes_between_members_as_percent_of_their_mean_size": 10.3}, "ωB97M-V against r²SCAN+rVV10": {"on_each_member's_sign": {"agree": 2, "disagree": 0}, "on_each_pair's_order": {"agree": 1, "disagree": 0}, "mean_difference": -0.105, "mean_absolute_difference_as_percent_of_the_mean_size": 3.7, "mean_absolute_difference_in_changes_between_members_as_percent_of_their_mean_size": 1.9}, "RPBE against r²SCAN+rVV10": {"on_each_member's_sign": {"agree": 2, "disagree": 0}, "on_each_pair's_order": {"agree": 1, "disagree": 0}, "mean_difference": 0.05, "mean_absolute_difference_as_percent_of_the_mean_size": 7.4, "mean_absolute_difference_in_changes_between_members_as_percent_of_their_mean_size": 27.1}}}, {"quantity": "the energy for the atom to leave with its ligands, in eV", "methods_and_checks": ["A model of a step in thermal atomic layer etching. Materials and reagents are varied systematically, so this pair needn't be a known or workable etch. Each value is the energy of its equation's right side less the left, so a large positive one is a very unfavourable step. What isn't in square brackets is a gas. Each gas is the one written molecule, though some would condense or form dimers, as those of Al and Ga do strongly. Plane-wave PAW DFT, with no zero-point terms. Learned potentials proposed the structures, r²SCAN+rVV10 converged them, and any other method is a single point on those. RPBE has no dispersion term, so can put a state that dispersion binds, as it does a large adsorbed molecule, far too high. This sort missed our check against the temperatures at which chlorosilanes and TiCl₄ begin to etch fluoride powders, which tests only an order. Over 17 cases, the energy of an atom's whole removal from one flat face in r²SCAN+rVV10 put 28 of 38 like pairs (74%) in the measured order, where the mark was 75% and chance gives 50%. Those cases rest on seven slabs, and no other ligand or sort of surface was tested. With two or more ligands on the atom, one search alone can miss a far lower form. "], "members": [{"member": "1", "note": "[Al with 1 C₂H₅] → [vacancy] + AlF₂(C₂H₅). In r²SCAN+rVV10 the vacancy can heal by 0.8 eV.", "r²SCAN+rVV10": 5.56, "HSE06-D3(BJ)": 5.07, "rev-vdW-DF2": 4.6, "RPBE": 2.74, "ωB97M-V": 5.34}, {"member": "2", "note": "[Al with 2 C₂H₅] → [vacancy] + AlF(C₂H₅)₂. By a learned potential, the surface with 2 C₂H₅ on its Al atom and 2 F fewer is metastable by about 1.7 eV. In r²SCAN+rVV10 the vacancy can heal by 0.8 eV.", "r²SCAN+rVV10": 4.08, "HSE06-D3(BJ)": 3.74, "rev-vdW-DF2": 3.28, "RPBE": 1.32, "ωB97M-V": 3.92}, {"member": "3", "note": "No reliable value was found."}], "agreement": {"margin": 0.03, "all methods but RPBE": {"on_each_member's_sign": {"agree": 2, "disagree": 0}, "on_each_pair's_order": {"agree": 1, "disagree": 0}}, "all methods": {"on_each_member's_sign": {"agree": 2, "disagree": 0}, "on_each_pair's_order": {"agree": 1, "disagree": 0}}, "HSE06-D3(BJ) against r²SCAN+rVV10": {"on_each_member's_sign": {"agree": 2, "disagree": 0}, "on_each_pair's_order": {"agree": 1, "disagree": 0}, "mean_difference": -0.415, "mean_absolute_difference_as_percent_of_the_mean_size": 8.6, "mean_absolute_difference_in_changes_between_members_as_percent_of_their_mean_size": 10.1}, "rev-vdW-DF2 against r²SCAN+rVV10": {"on_each_member's_sign": {"agree": 2, "disagree": 0}, "on_each_pair's_order": {"agree": 1, "disagree": 0}, "mean_difference": -0.88, "mean_absolute_difference_as_percent_of_the_mean_size": 18.3, "mean_absolute_difference_in_changes_between_members_as_percent_of_their_mean_size": 10.8}, "ωB97M-V against r²SCAN+rVV10": {"on_each_member's_sign": {"agree": 2, "disagree": 0}, "on_each_pair's_order": {"agree": 1, "disagree": 0}, "mean_difference": -0.19, "mean_absolute_difference_as_percent_of_the_mean_size": 3.9, "mean_absolute_difference_in_changes_between_members_as_percent_of_their_mean_size": 4.1}, "RPBE against r²SCAN+rVV10": {"on_each_member's_sign": {"agree": 2, "disagree": 0}, "on_each_pair's_order": {"agree": 1, "disagree": 0}, "mean_difference": -2.79, "mean_absolute_difference_as_percent_of_the_mean_size": 57.9, "mean_absolute_difference_in_changes_between_members_as_percent_of_their_mean_size": 4.1}}}, {"quantity": "the energy of the whole removal from this site, in eV", "methods_and_checks": ["A model of a step in thermal atomic layer etching. Materials and reagents are varied systematically, so this pair needn't be a known or workable etch. Each value is the energy of its equation's right side less the left, so a large positive one is a very unfavourable step. What isn't in square brackets is a gas. Each gas is the one written molecule, though some would condense or form dimers, as those of Al and Ga do strongly. Plane-wave PAW DFT, with no zero-point terms. Learned potentials proposed the structures, r²SCAN+rVV10 converged them, and any other method is a single point on those. RPBE has no dispersion term, so can put a state that dispersion binds, as it does a large adsorbed molecule, far too high. This sort missed our check against the temperatures at which chlorosilanes and TiCl₄ begin to etch fluoride powders, which tests only an order. Over 17 cases, the energy of an atom's whole removal from one flat face in r²SCAN+rVV10 put 28 of 38 like pairs (74%) in the measured order, where the mark was 75% and chance gives 50%. Those cases rest on seven slabs, and no other ligand or sort of surface was tested. With two or more ligands on the atom, one search alone can miss a far lower form. "], "members": [{"member": "1", "note": "[surface] + C₂H₆ → [vacancy] + AlF₂(C₂H₅) + HF. In r²SCAN+rVV10 the vacancy can heal by 0.8 eV.", "r²SCAN+rVV10": 7.63, "HSE06-D3(BJ)": 7.03, "rev-vdW-DF2": 6.57, "RPBE": 5.06, "ωB97M-V": 7.32}, {"member": "2", "note": "[surface] + 2 C₂H₆ → [vacancy] + AlF(C₂H₅)₂ + 2 HF. In r²SCAN+rVV10 the vacancy can heal by 0.8 eV.", "r²SCAN+rVV10": 9.77, "HSE06-D3(BJ)": 9.05, "rev-vdW-DF2": 8.63, "RPBE": 7.11, "ωB97M-V": 9.4}, {"member": "3", "note": "[surface] + 3 C₂H₆ → [vacancy] + Al(C₂H₅)₃ + 3 HF. In r²SCAN+rVV10 the vacancy can heal by 0.8 eV.", "r²SCAN+rVV10": 12.03, "HSE06-D3(BJ)": 11.17, "rev-vdW-DF2": 10.8, "RPBE": 9.31, "ωB97M-V": 11.6}], "agreement": {"margin": 0.03, "all methods but RPBE": {"on_each_member's_sign": {"agree": 3, "disagree": 0}, "on_each_pair's_order": {"agree": 3, "disagree": 0}}, "all methods": {"on_each_member's_sign": {"agree": 3, "disagree": 0}, "on_each_pair's_order": {"agree": 3, "disagree": 0}}, "HSE06-D3(BJ) against r²SCAN+rVV10": {"on_each_member's_sign": {"agree": 3, "disagree": 0}, "on_each_pair's_order": {"agree": 3, "disagree": 0}, "mean_difference": -0.727, "mean_absolute_difference_as_percent_of_the_mean_size": 7.4, "mean_absolute_difference_in_changes_between_members_as_percent_of_their_mean_size": 5.9}, "rev-vdW-DF2 against r²SCAN+rVV10": {"on_each_member's_sign": {"agree": 3, "disagree": 0}, "on_each_pair's_order": {"agree": 3, "disagree": 0}, "mean_difference": -1.14, "mean_absolute_difference_as_percent_of_the_mean_size": 11.7, "mean_absolute_difference_in_changes_between_members_as_percent_of_their_mean_size": 3.9}, "ωB97M-V against r²SCAN+rVV10": {"on_each_member's_sign": {"agree": 3, "disagree": 0}, "on_each_pair's_order": {"agree": 3, "disagree": 0}, "mean_difference": -0.37, "mean_absolute_difference_as_percent_of_the_mean_size": 3.8, "mean_absolute_difference_in_changes_between_members_as_percent_of_their_mean_size": 2.7}, "RPBE against r²SCAN+rVV10": {"on_each_member's_sign": {"agree": 3, "disagree": 0}, "on_each_pair's_order": {"agree": 3, "disagree": 0}, "mean_difference": -2.65, "mean_absolute_difference_as_percent_of_the_mean_size": 27.0, "mean_absolute_difference_in_changes_between_members_as_percent_of_their_mean_size": 3.4}}}, {"quantity": "the energy of the whole removal from the bulk crystal, in eV", "methods_and_checks": ["A model of a step in thermal atomic layer etching. Materials and reagents are varied systematically, so this pair needn't be a known or workable etch. Each value is the energy of its equation's right side less the left, so a large positive one is a very unfavourable step. What isn't in square brackets is a gas. Each gas is the one written molecule, though some would condense or form dimers, as those of Al and Ga do strongly. Plane-wave PAW DFT, with no zero-point terms. Learned potentials proposed the structures, r²SCAN+rVV10 converged them, and any other method is a single point on those. RPBE has no dispersion term, so can put a state that dispersion binds, as it does a large adsorbed molecule, far too high. This sort missed our check against the temperatures at which chlorosilanes and TiCl₄ begin to etch fluoride powders, which tests only an order. Over 17 cases, the energy of an atom's whole removal from one flat face in r²SCAN+rVV10 put 28 of 38 like pairs (74%) in the measured order, where the mark was 75% and chance gives 50%. Those cases rest on seven slabs, and no other ligand or sort of surface was tested. With two or more ligands on the atom, one search alone can miss a far lower form. "], "members": [{"member": "1", "note": "[Al's share of the crystal] + C₂H₆ → AlF₂(C₂H₅) + HF.", "r²SCAN+rVV10": 5.3, "HSE06-D3(BJ)": 4.87, "rev-vdW-DF2": 4.59, "RPBE": 3.56, "ωB97M-V": 5.05}, {"member": "2", "note": "[Al's share of the crystal] + 2 C₂H₆ → AlF(C₂H₅)₂ + 2 HF.", "r²SCAN+rVV10": 7.44, "HSE06-D3(BJ)": 6.88, "rev-vdW-DF2": 6.64, "RPBE": 5.61, "ωB97M-V": 7.13}, {"member": "3", "note": "[Al's share of the crystal] + 3 C₂H₆ → Al(C₂H₅)₃ + 3 HF.", "r²SCAN+rVV10": 9.7, "HSE06-D3(BJ)": 9.01, "rev-vdW-DF2": 8.82, "RPBE": 7.81, "ωB97M-V": 9.33}], "agreement": {"margin": 0.03, "all methods but RPBE": {"on_each_member's_sign": {"agree": 3, "disagree": 0}, "on_each_pair's_order": {"agree": 3, "disagree": 0}}, "all methods": {"on_each_member's_sign": {"agree": 3, "disagree": 0}, "on_each_pair's_order": {"agree": 3, "disagree": 0}}, "HSE06-D3(BJ) against r²SCAN+rVV10": {"on_each_member's_sign": {"agree": 3, "disagree": 0}, "on_each_pair's_order": {"agree": 3, "disagree": 0}, "mean_difference": -0.56, "mean_absolute_difference_as_percent_of_the_mean_size": 7.5, "mean_absolute_difference_in_changes_between_members_as_percent_of_their_mean_size": 5.9}, "rev-vdW-DF2 against r²SCAN+rVV10": {"on_each_member's_sign": {"agree": 3, "disagree": 0}, "on_each_pair's_order": {"agree": 3, "disagree": 0}, "mean_difference": -0.797, "mean_absolute_difference_as_percent_of_the_mean_size": 10.7, "mean_absolute_difference_in_changes_between_members_as_percent_of_their_mean_size": 3.9}, "ωB97M-V against r²SCAN+rVV10": {"on_each_member's_sign": {"agree": 3, "disagree": 0}, "on_each_pair's_order": {"agree": 3, "disagree": 0}, "mean_difference": -0.31, "mean_absolute_difference_as_percent_of_the_mean_size": 4.1, "mean_absolute_difference_in_changes_between_members_as_percent_of_their_mean_size": 2.7}, "RPBE against r²SCAN+rVV10": {"on_each_member's_sign": {"agree": 3, "disagree": 0}, "on_each_pair's_order": {"agree": 3, "disagree": 0}, "mean_difference": -1.82, "mean_absolute_difference_as_percent_of_the_mean_size": 24.3, "mean_absolute_difference_in_changes_between_members_as_percent_of_their_mean_size": 3.4}}}, {"quantity": "the energy to take up the last ligand from another reagent, in eV", "methods_and_checks": ["A model of a step in thermal atomic layer etching. Materials and reagents are varied systematically, so this pair needn't be a known or workable etch. Each value is the energy of its equation's right side less the left, so a large positive one is a very unfavourable step. What isn't in square brackets is a gas. Each gas is the one written molecule, though some would condense or form dimers, as those of Al and Ga do strongly. Plane-wave PAW DFT, with no zero-point terms. Learned potentials proposed the structures, r²SCAN+rVV10 converged them, and any other method is a single point on those. RPBE has no dispersion term, so can put a state that dispersion binds, as it does a large adsorbed molecule, far too high. This sort missed our check against the temperatures at which chlorosilanes and TiCl₄ begin to etch fluoride powders, which tests only an order. Over 17 cases, the energy of an atom's whole removal from one flat face in r²SCAN+rVV10 put 28 of 38 like pairs (74%) in the measured order, where the mark was 75% and chance gives 50%. Those cases rest on seven slabs, and no other ligand or sort of surface was tested. With two or more ligands on the atom, one search alone can miss a far lower form. "], "members": [{"member": "1", "note": "[surface] + Zn(C₂H₅)₂ → [Al with 1 C₂H₅] + ZnF(C₂H₅).", "r²SCAN+rVV10": 0.75, "HSE06-D3(BJ)": 0.74, "rev-vdW-DF2": 0.71, "ωB97M-V": 0.72}, {"member": "2", "note": "[Al with 1 C₂H₅] + Zn(C₂H₅)₂ → [Al with 2 C₂H₅] + ZnF(C₂H₅). By a learned potential, the surface with 2 C₂H₅ on its Al atom and 2 F fewer is metastable by about 1.7 eV.", "r²SCAN+rVV10": 2.3, "HSE06-D3(BJ)": 2.13, "rev-vdW-DF2": 2.1, "RPBE": 2.18, "ωB97M-V": 2.24}, {"member": "3", "note": "No reliable value was found."}]}, {"quantity": "the energy of the whole removal from this site by that reagent, in eV", "methods_and_checks": ["A model of a step in thermal atomic layer etching. Materials and reagents are varied systematically, so this pair needn't be a known or workable etch. Each value is the energy of its equation's right side less the left, so a large positive one is a very unfavourable step. What isn't in square brackets is a gas. Each gas is the one written molecule, though some would condense or form dimers, as those of Al and Ga do strongly. Plane-wave PAW DFT, with no zero-point terms. Learned potentials proposed the structures, r²SCAN+rVV10 converged them, and any other method is a single point on those. RPBE has no dispersion term, so can put a state that dispersion binds, as it does a large adsorbed molecule, far too high. This sort missed our check against the temperatures at which chlorosilanes and TiCl₄ begin to etch fluoride powders, which tests only an order. Over 17 cases, the energy of an atom's whole removal from one flat face in r²SCAN+rVV10 put 28 of 38 like pairs (74%) in the measured order, where the mark was 75% and chance gives 50%. Those cases rest on seven slabs, and no other ligand or sort of surface was tested. With two or more ligands on the atom, one search alone can miss a far lower form. "], "members": [{"member": "1", "note": "[surface] + Zn(C₂H₅)₂ → [vacancy] + AlF₂(C₂H₅) + ZnF(C₂H₅). In r²SCAN+rVV10 the vacancy can heal by 0.8 eV.", "r²SCAN+rVV10": 6.31, "HSE06-D3(BJ)": 5.82, "rev-vdW-DF2": 5.3, "RPBE": 3.78, "ωB97M-V": 6.06}, {"member": "2", "note": "[surface] + 2 Zn(C₂H₅)₂ → [vacancy] + AlF(C₂H₅)₂ + 2 ZnF(C₂H₅). In r²SCAN+rVV10 the vacancy can heal by 0.8 eV.", "r²SCAN+rVV10": 7.13, "HSE06-D3(BJ)": 6.61, "rev-vdW-DF2": 6.09, "RPBE": 4.55, "ωB97M-V": 6.88}, {"member": "3", "note": "[surface] + 3 Zn(C₂H₅)₂ → [vacancy] + Al(C₂H₅)₃ + 3 ZnF(C₂H₅). In r²SCAN+rVV10 the vacancy can heal by 0.8 eV.", "r²SCAN+rVV10": 8.07, "HSE06-D3(BJ)": 7.52, "rev-vdW-DF2": 7.0, "RPBE": 5.47, "ωB97M-V": 7.82}], "agreement": {"margin": 0.03, "all methods but RPBE": {"on_each_member's_sign": {"agree": 3, "disagree": 0}, "on_each_pair's_order": {"agree": 3, "disagree": 0}}, "all methods": {"on_each_member's_sign": {"agree": 3, "disagree": 0}, "on_each_pair's_order": {"agree": 3, "disagree": 0}}, "HSE06-D3(BJ) against r²SCAN+rVV10": {"on_each_member's_sign": {"agree": 3, "disagree": 0}, "on_each_pair's_order": {"agree": 3, "disagree": 0}, "mean_difference": -0.52, "mean_absolute_difference_as_percent_of_the_mean_size": 7.3, "mean_absolute_difference_in_changes_between_members_as_percent_of_their_mean_size": 3.4}, "rev-vdW-DF2 against r²SCAN+rVV10": {"on_each_member's_sign": {"agree": 3, "disagree": 0}, "on_each_pair's_order": {"agree": 3, "disagree": 0}, "mean_absolute_difference_as_percent_of_the_mean_size": 14.5, "mean_absolute_difference_in_changes_between_members_as_percent_of_their_mean_size": 3.4}, "ωB97M-V against r²SCAN+rVV10": {"on_each_member's_sign": {"agree": 3, "disagree": 0}, "on_each_pair's_order": {"agree": 3, "disagree": 0}, "mean_difference": -0.25, "mean_absolute_difference_as_percent_of_the_mean_size": 3.5, "mean_absolute_difference_in_changes_between_members_as_percent_of_their_mean_size": 0.0}, "RPBE against r²SCAN+rVV10": {"on_each_member's_sign": {"agree": 3, "disagree": 0}, "on_each_pair's_order": {"agree": 3, "disagree": 0}, "mean_difference": -2.57, "mean_absolute_difference_as_percent_of_the_mean_size": 35.8, "mean_absolute_difference_in_changes_between_members_as_percent_of_their_mean_size": 4.0}}}]}